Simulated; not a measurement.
{"formula": "Cu2HfS3", "space_group": "C2/m", "property": "Bader charges", "method": {"name": "r²SCAN, with Bader's analysis of the density", "program": "our DFT code", "known_error": "In our tests on over 100 crystals, our DFT code's and VASP's mean charges of an element differed by 0.01 e in the median, and by about 0.3 e at most, in perchlorates, where our DFT code's match a calculation with all the electrons."}, "notes": ["Sites are numbered by element in the order of the structure's list, and are given only where an element's atoms differ by 0.05 e or more.", "A Bader charge is not an oxidation state: in a salt it's usually smaller, and in an alloy it also counts how the atoms share the space.", "Our own script averages the atoms' charges, and gives any maximum of the density on a bond between two like atoms of a non-metal or metalloid to those atoms.", "The values leave out spin–orbit coupling.", "The remaining notes are on the crystal's structure and ground state.", "r²SCAN puts Cu's and Ag's filled d levels too high, so such a compound's gap is typically 0.6 to 1.1 eV too narrow, and can close."], "structure": {"cell": {"a": 18.286, "b": 3.725, "c": 6.588, "beta": 95.79}, "sites": [["Cu", "4i", 0.0416, 0, 0.1735], ["Cu", "4i", 0.2973, 0, 0.5313], ["Hf", "4i", 0.3499, 0, 0.9549], ["S", "4i", 0.0866, 0, 0.8467], ["S", "4i", 0.2434, 0, 0.2142], ["S", "4i", 0.4165, 0, 0.6525]], "relaxed_in": "r²SCAN", "starting_structure": "a calculated one from the Alexandria database"}, "values": {"mean_charges_e": {"Cu": 0.46, "Hf": 2.14, "S": -1.02}, "charges_of_unlike_sites_e": {"S1": -1.04, "S2": -1.13, "S3": -0.9}, "mean_basin_volumes_Å3": {"Cu": 13.3, "Hf": 12.3, "S": 24.3}}, "ground_state": {"method": "r²SCAN", "program": "our DFT code", "energy_above_hull_meV_per_atom": 8, "magnetic_order": "none"}, "notes_on_the_results": {"notes": ["The remaining notes are on the crystal's structure and ground state.", "The crystal lies 8 meV per atom above another structure of this formula, one built by analogy with a form of Tl₂ZrS₃, in space group P2_1/m."]}, "run_times": {"this_property": ["Our DFT code, r²SCAN single point with Bader charges (12 atoms, 200 k-points): 43 s on 4 vCPUs (AMD EPYC)."]}}